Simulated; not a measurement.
{"material": "amorphous Ge₃₂Sb₁₁Te₅₇", "family": "selector and phase-change alloys", "design": {"base": "Te", "second": "Sb", "second_percent": 11, "third": "Ge", "third_percent": 32, "fourth": null, "fourth_percent": 0}, "nominal_atomic_percent": {"Ge": 32.0, "Sb": 11.0, "Te": 57.0}, "method": "One cell of this glass, which learned potentials quenched from the melt and DFT then relaxed. One cell's values scatter about the glass's. The melts were cooled under a load, which was chosen to bring six trial glasses near their measured densities. So fast a quench leaves more disorder than a real glass has, and the composition may really crystallise or unmix. The cells were relaxed in r²SCAN+rVV10 at one k-point, without spin, first by VASP and then more tightly by our DFT code, which moved this cell's atoms by up to 0.04 Å. The density, the neighbours, the spectrum and HSE06's levels are our DFT code's, of the cells as it left them. The moduli, the formation energy and any dielectric constant are VASP's, of the cells as VASP had left them. A cell counts as relaxed if no force is over 0.15 eV/Å. A learned potential proposes how the ions follow a strain or a field, and directions in which it slides are pinned. That can leave one cell's modulus a fifth too high. The moduli are Voigt's averages, an upper bound. Neighbours are counted within 0.4 Å of the sum of their covalent radii but not across four-membered rings, and their means are over the atoms. The mean bond length averages each kind of bond's median. The formation energy is from the elements' crystals and molecules, whose runs had their own cutoff and k-meshes, with no correction. The electrons' responses are plain r²SCAN's. The spectrum is our DFT code's, of independent electrons on a 2×2×2 mesh, with the empty bands raised by HSE06's shift. Tauc's line is fitted where α is 100,000 to 400,000 per cm. The index is at 1550 nm, from that spectrum alone. The index leaves out the defects' absorption, below the Tauc gap or under 0.25 eV in r²SCAN. A nearly gapless cell's index can be a fifth from the others'. In plain r²SCAN this cell's gap is 0.27 eV at Γ, but 0.08 eV on the spectrum's mesh, so a gap at Γ overstates its band gap.", "check_against_measurements": {"summary": "Against measurements on chalcogenide films and glasses, this method's mean error, and its root-mean-square error in a change, were: density 3% low and 4% (32 cases, and 1 with no value); Young's modulus 14% low and 20% (32 cases); index 7% high and 11% (18 cases); dielectric constant κ 4% high and 24% (8 cases, and 2 with no value); Tauc gap 22% low and 29% (27 cases). Over amorphous materials of all sorts, they were 1% high and 2% for 50 bond lengths, and 1% high and 13% for 53 coordination numbers. Between like materials the Tauc gap did no better than predicting no change. There were too few cases to judge dielectric constant κ. No formation energy or thermal conductivity was compared. The check didn't have our DFT code's relaxation, spectra and levels, so the errors with those are untested.", "properties": {"density": {"bar": "met", "least_change_taken_as_resolved": "10%"}, "Young's modulus": {"bar": "missed, with an error in a change of 20%, against a bar of 13% and 44% for predicting no change", "least_change_taken_as_resolved": "22%"}, "refractive index": {"bar": "missed, with an error in a change of 11%, against a bar of 3.5% and 22% for predicting no change", "least_change_taken_as_resolved": "13%"}, "mean bond length": {"bar": "missed, with an error in a change of 2.7% among films, against a bar of 2% and 22% for predicting no change", "least_change_taken_as_resolved": "4%"}, "mean coordination number": {"bar": "missed, with an error in a change of 13% (15% among films), against a bar of 10% and 69% for predicting no change", "least_change_taken_as_resolved": "17%"}}, "failed": {"Tauc gap, between like materials": "an error in a change of 29%, against a bar of 9% and 24% for predicting no change"}}, "atoms_in_the_cell": {"Ge": 31, "Sb": 10, "Te": 55}, "density_g_per_cm3": 5.697, "youngs_modulus_gpa": null, "mean_coordination": 2.812, "mean_bond_length_angstrom": 2.764, "formation_energy_ev_per_atom": 0.037, "refractive_index": 4.835, "tauc_gap_ev": 0.384, "bulk_modulus_gpa": null, "shear_modulus_gpa": null, "hse06_gap_between_levels_at_gamma_ev": 0.426, "failures": ["It gave no response to a field. As VASP had left it, its gap in r²SCAN is under 0.25 eV, which is too narrow for a finite field."], "structure_from_the_learned_potential": {"cubic_cell_side_angstrom": 14.424, "positions_angstrom": {"Ge": [[13.69, 7.41, 5.351], [4.569, 6.26, 13.179], [3.316, 13.761, 4.347], [14.02, 8.168, 7.689], [9.173, 13.099, 11.798], [11.574, 2.966, 13.112], [13.545, 14.127, 5.766], [4.918, 13.545, 12.367], [5.235, 6.784, 3.419], [2.795, 6.138, 3.501], [9.245, 7.111, 3.097], [13.544, 2.426, 1.392], [5.547, 7.166, 9.362], [6.934, 10.651, 10.314], [10.938, 5.725, 1.657], [0.383, 7.872, 1.214], [3.664, 3.523, 10.024], [7.165, 8.892, 0.004], [14.209, 11.527, 13.249], [2.071, 7.118, 10.148], [6.648, 14.195, 8.492], [9.704, 1.918, 10.411], [9.872, 4.686, 7.209], [2.391, 14.057, 0.487], [14.38, 11.681, 7.977], [10.433, 10.086, 6.198], [7.65, 13.59, 0.635], [5.871, 0.196, 4.388], [11.475, 9.345, 0.15], [8.601, 5.504, 13.347], [2.308, 10.708, 10.819]], "Sb": [[4.573, 10.585, 1.633], [11.443, 12.808, 3.139], [0.525, 1.188, 11.87], [2.485, 0.156, 8.153], [8.364, 8.261, 6.187], [12.633, 8.474, 11.033], [7.739, 5.832, 10.031], [13.552, 4.709, 5.213], [10.152, 1.024, 7.883], [7.572, 3.577, 3.447]], "Te": [[11.546, 10.891, 12.46], [2.426, 5.109, 11.963], [5.55, 9.254, 4.102], [6.959, 6.229, 1.369], [6.383, 4.395, 12.068], [3.569, 12.05, 6.332], [3.238, 1.418, 12.591], [2.551, 4.88, 1.22], [11.895, 3.255, 7.98], [13.874, 11.666, 5.14], [11.566, 0.656, 11.851], [6.223, 9.254, 7.919], [6.316, 12.429, 6.338], [1.816, 9.457, 8.033], [1.292, 8.323, 3.847], [11.655, 8.649, 4.23], [7.655, 3.628, 8.109], [10.125, 7.123, 8.121], [4.79, 1.603, 7.488], [12.244, 10.005, 8.51], [10.22, 4.673, 4.653], [4.873, 12.556, 9.83], [0.728, 8.814, 12.198], [12.749, 14.174, 8.274], [12.096, 1.002, 4.051], [4.571, 8.404, 11.433], [6.586, 1.498, 0.028], [2.001, 4.623, 5.47], [3.112, 11.783, 13.386], [14.133, 14.094, 0.072], [2.217, 11.99, 2.626], [1.423, 0.977, 5.581], [11.896, 6.849, 13.85], [8.245, 1.349, 5.024], [7.153, 11.727, 13.202], [13.449, 5.17, 2.408], [9.305, 9.643, 1.586], [10.216, 13.873, 0.717], [3.731, 5.767, 8.171], [9.654, 12.434, 5.296], [5.242, 2.112, 2.412], [0.435, 12.645, 10.681], [7.489, 0.867, 11.392], [6.749, 12.582, 2.806], [9.027, 11.983, 9.281], [1.19, 2.637, 9.208], [6.083, 5.158, 5.294], [14.038, 3.741, 13.313], [10.145, 3.285, 0.919], [13.563, 10.321, 1.412], [8.498, 8.07, 12.187], [13.922, 6.126, 9.251], [1.69, 2.39, 2.167], [3.063, 8.257, 0.658], [10.36, 4.446, 11.316]]}}, "structure_relaxed_by_dft": {"cubic_cell_side_angstrom": 14.513, "positions_angstrom": {"Ge": [[13.672, 7.36, 5.436], [4.572, 6.305, 13.212], [3.405, 13.778, 4.482], [14.057, 8.197, 7.762], [9.163, 13.235, 11.677], [11.699, 3.097, 13.338], [13.645, 14.174, 5.789], [5.103, 13.667, 12.305], [5.274, 6.768, 3.435], [2.816, 6.189, 3.629], [9.557, 7.242, 3.324], [13.685, 2.454, 1.347], [5.587, 7.219, 9.397], [6.963, 10.699, 10.244], [11.068, 5.849, 1.691], [0.359, 8.01, 1.341], [3.769, 3.571, 9.959], [7.102, 8.701, 0.21], [14.29, 11.565, 13.296], [2.086, 7.139, 10.187], [6.688, 14.198, 8.349], [9.873, 1.947, 10.631], [10.043, 4.854, 7.429], [2.524, 14.461, 0.395], [0.055, 11.767, 8.037], [10.069, 9.794, 6.39], [7.806, 13.661, 0.495], [5.954, 0.086, 4.173], [11.514, 9.445, 0.167], [8.526, 5.461, 13.515], [2.352, 10.742, 10.762]], "Sb": [[4.302, 10.91, 1.246], [11.339, 12.606, 3.372], [0.479, 1.234, 11.901], [2.441, 0.269, 8.186], [7.87, 8.113, 5.922], [12.697, 8.563, 11.086], [7.843, 5.957, 10.121], [13.479, 4.644, 5.233], [10.357, 1.125, 8.061], [7.615, 3.496, 3.476]], "Te": [[11.625, 10.98, 12.528], [2.474, 5.083, 11.942], [6.033, 9.212, 3.956], [6.986, 6.158, 1.37], [6.361, 4.482, 12.129], [3.585, 11.975, 6.328], [3.25, 1.431, 12.457], [2.671, 4.896, 1.322], [12.084, 3.378, 8.195], [13.983, 11.682, 5.263], [11.524, 0.699, 12.301], [6.12, 9.305, 7.904], [6.362, 12.409, 6.229], [1.799, 9.496, 8.075], [1.217, 8.342, 3.973], [11.664, 8.765, 4.377], [7.85, 3.696, 8.262], [10.044, 7.292, 8.285], [4.816, 1.544, 7.504], [12.428, 10.141, 8.628], [10.306, 4.718, 4.861], [4.944, 12.601, 9.801], [0.757, 8.935, 12.241], [12.95, 14.305, 8.361], [12.19, 0.767, 3.955], [4.563, 8.459, 11.459], [6.78, 1.474, 14.33], [1.936, 4.631, 5.528], [3.119, 12.052, 13.385], [14.368, 14.314, 14.506], [2.194, 12.363, 2.57], [1.472, 0.934, 5.543], [11.946, 6.964, 13.949], [8.098, 1.335, 5.181], [7.341, 11.779, 13.164], [13.536, 5.189, 2.45], [9.339, 9.661, 1.619], [10.326, 13.94, 0.944], [3.769, 5.822, 8.173], [9.672, 12.416, 5.637], [5.372, 2.006, 2.252], [0.459, 12.737, 10.78], [7.52, 0.978, 11.312], [6.707, 12.653, 2.582], [9.083, 12.035, 9.292], [1.291, 2.755, 9.111], [5.992, 4.991, 5.259], [14.213, 3.815, 13.419], [10.26, 3.379, 1.025], [13.591, 10.404, 1.476], [8.447, 7.995, 12.427], [13.997, 6.195, 9.411], [1.765, 2.423, 2.211], [2.997, 8.439, 0.733], [10.42, 4.493, 11.498]]}}, "structure_as_vasp_had_left_it": {"cubic_cell_side_angstrom": 14.527, "positions_angstrom": {"Ge": [[13.686, 7.367, 5.437], [4.577, 6.319, 13.233], [3.412, 13.813, 4.497], [14.075, 8.208, 7.763], [9.186, 13.237, 11.727], [11.717, 3.092, 13.36], [13.655, 14.202, 5.79], [5.108, 13.687, 12.32], [5.281, 6.776, 3.446], [2.819, 6.201, 3.645], [9.55, 7.269, 3.312], [13.71, 2.423, 1.336], [5.602, 7.228, 9.407], [6.982, 10.714, 10.26], [11.07, 5.853, 1.694], [0.357, 7.999, 1.337], [3.772, 3.556, 9.997], [7.096, 8.703, 0.206], [14.282, 11.556, 13.295], [2.1, 7.147, 10.179], [6.695, 14.21, 8.361], [9.895, 1.946, 10.644], [10.054, 4.857, 7.44], [2.526, 14.501, 0.408], [0.041, 11.789, 8.048], [10.09, 9.803, 6.399], [7.82, 13.667, 0.492], [5.963, 0.091, 4.161], [11.517, 9.443, 0.155], [8.532, 5.452, 13.537], [2.356, 10.753, 10.768]], "Sb": [[4.301, 10.936, 1.233], [11.372, 12.603, 3.378], [0.49, 1.249, 11.902], [2.45, 0.259, 8.204], [7.891, 8.108, 5.936], [12.708, 8.552, 11.088], [7.86, 5.961, 10.145], [13.479, 4.647, 5.232], [10.352, 1.129, 8.066], [7.631, 3.503, 3.487]], "Te": [[11.611, 10.972, 12.523], [2.472, 5.099, 11.961], [6.048, 9.216, 3.971], [6.997, 6.155, 1.38], [6.361, 4.48, 12.145], [3.591, 11.992, 6.332], [3.269, 1.45, 12.463], [2.665, 4.907, 1.333], [12.099, 3.38, 8.201], [13.987, 11.706, 5.254], [11.564, 0.697, 12.299], [6.135, 9.317, 7.911], [6.376, 12.423, 6.234], [1.803, 9.511, 8.072], [1.216, 8.356, 3.97], [11.68, 8.779, 4.377], [7.861, 3.695, 8.276], [10.051, 7.297, 8.3], [4.819, 1.553, 7.519], [12.431, 10.145, 8.627], [10.314, 4.724, 4.869], [4.944, 12.608, 9.814], [0.75, 8.947, 12.255], [12.953, 14.321, 8.363], [12.199, 0.767, 3.942], [4.57, 8.475, 11.465], [6.797, 1.47, 14.339], [1.929, 4.645, 5.549], [3.101, 12.085, 13.394], [14.384, 14.339, 14.524], [2.201, 12.411, 2.57], [1.468, 0.951, 5.564], [11.947, 6.958, 13.952], [8.094, 1.332, 5.199], [7.326, 11.778, 13.186], [13.542, 5.205, 2.445], [9.343, 9.667, 1.614], [10.347, 13.933, 0.925], [3.782, 5.82, 8.188], [9.685, 12.429, 5.645], [5.38, 2.017, 2.248], [0.456, 12.753, 10.781], [7.541, 0.977, 11.331], [6.713, 12.66, 2.581], [9.105, 12.069, 9.314], [1.288, 2.754, 9.131], [6.002, 5.002, 5.275], [14.236, 3.822, 13.426], [10.258, 3.376, 1.029], [13.599, 10.406, 1.461], [8.455, 7.996, 12.436], [14.017, 6.199, 9.413], [1.768, 2.428, 2.238], [3.006, 8.452, 0.735], [10.435, 4.493, 11.515]]}}, "notes_on_the_results": {"why_null": "Values of youngs_modulus_gpa, bulk_modulus_gpa and shear_modulus_gpa that aren't known to be sound are left out."}, "run_times": ["melt and quench on a learned NEP in LAMMPS, and an anneal on PET-MAD-S 1.6, 6 runs (96 to 104 atoms): 707 to 1,125 s each on 4 vCPUs (Intel Xeon).", "r²SCAN+rVV10 relaxation in our DFT code, 6 runs (96 to 104 atoms): 87 to 166 s each on 8 vCPUs (AMD EPYC).", "r²SCAN optical spectrum and HSE06 levels in our DFT code, 6 runs (96 to 104 atoms): 124 to 237 s each on 16 vCPUs (AMD EPYC, Intel Xeon)."]}